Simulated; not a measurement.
{"formula": "C15H12ClNO2", "space_group": "C2", "property": "relaxed structure and formation energy", "method": {"name": "r²SCAN+rVV10", "program": "dft", "known_error": "On molecular and organic crystals with hydrogen in our tests, none with a Hubbard U, it put 14 formation energies 0.1 eV per atom below their measured enthalpies, and made volumes 5% too small, on average. Its competing phases and elements may have used any of our builds. Put on one zero, their energies agreed within 0.13 meV per atom in nine of ten, but about one magnetic run in fifty ended in another state."}, "notes": ["The hull is built from a list of measured and predicted phases of these elements, in the same method. Most of those were relaxed by a learned potential and then loosely by DFT, which in a few left the potential's cell as it was.", "The formation energy leaves out zero-point energy, which matters with so much hydrogen, and in our tests those of compounds rich in N–H bonds lay 0.06 to 0.19 eV per atom below their measured enthalpies.", "The cohesive energy is relative to free atoms, and not to free molecules.", "An organic compound can lie far above the hull and still keep, since its bonds change only over high barriers.", "The groups are judged by their atoms' distances, and leave out bonds to metals.", "A label such as C1 counts that element's sites, in the structure's order.", "The formation energy is relative to graphite, H₂ molecules, O₂ molecules, N₂ molecules and Cl₂ molecules.", "Our list of phases has no other structure of this formula, so none was compared.", "In a crystal of molecules, the gap in r²SCAN+rVV10 was typically 35 to 45% narrower than by G₀W₀ in our tests."], "structure": {"cell": {"a": 17.938, "b": 4.837, "c": 14.933, "beta": 106.18}, "sites": [["C", "4c", 0, -0.004, 0.2442], ["C", "4c", 0.0415, 0.3102, 0.1372], ["C", "4c", 0.0686, 0.163, 0.2318], ["C", "4c", 0.0865, 0.3282, 0.3975], ["C", "4c", 0.1052, 0.3514, 0.3132], ["C", "4c", 0.121, 0.5, 0.472], ["C", "4c", 0.1609, 0.5494, 0.3083], ["C", "4c", 0.1685, 0.2326, 0.1141], ["C", "4c", 0.1742, 0.7016, 0.4655], ["C", "4c", 0.174, 0.6174, 0.8135], ["C", "4c", 0.1942, 0.7241, 0.3824], ["C", "4c", 0.2034, 0.0311, 0.0726], ["C", "4c", 0.2137, 0.3776, 0.191], ["C", "4c", 0.2081, 0.8197, 0.7719], ["C", "4c", 0.2179, 0.4759, 0.8915], ["H", "4c", 0.0181, 0.8593, 0.3046], ["H", "4c", 0.0233, 0.8671, 0.817], ["H", "4c", 0.0463, 0.1313, 0.7474], ["H", "4c", 0.0447, 0.1767, 0.4059], ["H", "4c", 0.0671, 0.3629, 0.0134], ["H", "4c", 0.1137, 0.0178, 0.2257], ["H", "4c", 0.1127, 0.5713, 0.7866], ["H", "4c", 0.1682, 0.9155, 0.0135], ["H", "4c", 0.1748, 0.9371, 0.7123], ["H", "4c", 0.1999, 0.8368, 0.5238], ["H", "4c", 0.1907, 0.3187, 0.9233], ["H", "4c", 0.2356, 0.8779, 0.3736], ["O", "4c", 0.0241, 0.4125, 0.89], ["O", "4c", 0.18, 0.5947, 0.2262], ["N", "4c", 0.0889, 0.2949, 0.0811], ["Cl", "4c", 0.0974, 0.4581, 0.5765]], "relaxed_in": "r²SCAN+rVV10", "before_relaxation": {"source": "a measured one from the Crystallography Open Database", "space_group": "C2", "cell": {"a": 18.342, "b": 4.953, "c": 14.966, "beta": 105.89}, "sites": [["C", "4c", 0.0001, 0, 0.2468], ["C", "4c", 0.041, 0.3049, 0.138], ["C", "4c", 0.0674, 0.1584, 0.2325], ["C", "4c", 0.0866, 0.3272, 0.399], ["C", "4c", 0.1042, 0.3466, 0.3135], ["C", "4c", 0.1221, 0.4948, 0.472], ["C", "4c", 0.1588, 0.5371, 0.3079], ["C", "4c", 0.1648, 0.225, 0.1137], ["C", "4c", 0.1739, 0.6844, 0.4641], ["C", "4c", 0.1809, 0.6174, 0.8185], ["C", "4c", 0.193, 0.7042, 0.3818], ["C", "4c", 0.1985, 0.0275, 0.0722], ["C", "4c", 0.2105, 0.3688, 0.1893], ["C", "4c", 0.2135, 0.8145, 0.7773], ["C", "4c", 0.225, 0.4748, 0.8937], ["H", "4c", 0.0151, 0.9078, 0.3069], ["H", "4c", 0.0163, 0.8663, 0.803], ["H", "4c", 0.0417, 0.1243, 0.7546], ["H", "4c", 0.0503, 0.1989, 0.4067], ["H", "4c", 0.0675, 0.318, 0.023], ["H", "4c", 0.1067, 0.0238, 0.2275], ["H", "4c", 0.1283, 0.5791, 0.7955], ["H", "4c", 0.1688, 0.929, 0.0204], ["H", "4c", 0.1835, 0.9128, 0.7258], ["H", "4c", 0.1964, 0.8005, 0.5146], ["H", "4c", 0.2024, 0.3392, 0.9222], ["H", "4c", 0.2297, 0.8328, 0.3754], ["O", "4c", 0.0225, 0.4082, 0.8875], ["O", "4c", 0.1774, 0.5818, 0.2245], ["N", "4c", 0.0871, 0.2879, 0.0827], ["Cl", "4c", 0.0987, 0.457, 0.5769]]}}, "values": {"formation_energy_eV_per_atom": -0.137, "energy_above_hull_meV_per_atom": 248, "cohesive_energy_eV_per_atom": 5.15, "band_gap_eV": 3.87, "gap_is_direct": false, "least_direct_gap_eV": 3.94, "density_g_per_cm3": 1.46, "volume_Å3_per_atom": 10.03, "magnetic_order": "none", "covalent_groups_of_non_metals_per_formula_unit": {"C15H12ClNO2": 1}, "dimensions_of_bonding": 0, "is_polar": true, "nearest_neighbours_Å": {"H–N": 1.03, "C–H": 1.08, "C–O": 1.24, "C–C": 1.39, "C–Cl": 1.74}, "neighbours": {"C1": "3 H at 1.09 Å and 1 C at 1.53 Å", "C2": "1 O at 1.24 Å, 1 N at 1.35 Å (O–C–N 122°) and 1 C at 1.54 Å", "C3": "1 H at 1.09 Å and 3 C (1 at 1.51, 1 at 1.53 and 1 at 1.54 Å)", "C4, C9, C10, C11, C12, C14 and C15": "1 H at 1.08 to 1.09 Å and 2 C at 1.39 Å (C–C–C 118 to 121°)", "C5": "3 C (1 at 1.39, 1 at 1.40 and 1 at 1.51 Å)", "C6": "2 C at 1.39 Å (122° apart) and 1 Cl at 1.74 Å", "C7 and C13": "1 O at 1.38 to 1.39 Å and 2 C at 1.39 to 1.40 Å", "C8": "2 C at 1.39 and 1.40 Å and 1 N at 1.41 Å", "H1, H2, H3, H4, H6, H7, H8, H9, H10, H11 and H12": "1 C at 1.08 to 1.09 Å", "H5": "1 N at 1.03 Å, facing 1 O at 1.80 Å (N–H···O 169°)", "O1": "1 C at 1.24 Å", "O2": "2 C at 1.38 and 1.39 Å (117° apart)", "N": "1 H at 1.03 Å and 2 C at 1.35 and 1.41 Å (C–N–C 123°)", "Cl": "1 C at 1.74 Å"}, "lowest_mixture_of_other_formulas": [{"formula": "C", "share_of_atoms": 0.452}, {"formula": "H2O", "space_group": "R-3", "share_of_atoms": 0.194, "formation_energy_eV_per_atom": -1.067, "structure_is_from": "the Materials Project"}, {"formula": "NH4Cl", "space_group": "P-43m", "share_of_atoms": 0.194, "formation_energy_eV_per_atom": -0.706, "structure_is_from": "the Materials Project"}, {"formula": "CH4", "space_group": "I-43m", "share_of_atoms": 0.161, "formation_energy_eV_per_atom": -0.258, "structure_is_from": "the Materials Project"}], "energy_above_that_mixture_meV_per_atom": 248}, "measured": ["Measured at 202 K: a = 18.342 Å, b = 4.953 Å, c = 14.966 Å and β = 105.89° (Journal of the American Chemical Society, 2008; COD 4107785). The relaxed volume is 4.8% smaller. In the measured cell, the relaxed fractional coordinates put every atom but H within 0.14 Å of its measured place, and every H within 0.29 Å. A measured place of H is often rough, above all where it was found with X-rays, which hardly see H and put it too near the atom that it is bonded to."], "notes_on_the_results": {"notes": ["DFT reaches this structure both by itself and after a learned potential has taken the relaxation's first steps. No distortion of lower symmetry was looked for, except any that an order of spins or orbitals brings, so the crystal may be unstable against one.", "The strongest bonds, judged by their lengths, form separate C₁₅H₁₂O₂NCl groups, and the shortest contact between those is H–O at 1.80 Å. Between atoms other than H it is O–N at 2.82 Å.", "No moments survive from a start with parallel spins.", "The band gap is indirect, from the zone-boundary point k = (0.5, 0.5, 0) to Γ. The least direct gap lies at a point near k = (0.22, 0, −0.33). Here k is in the reciprocal axes of the conventional cell."]}, "run_times": {"relaxation_and_ground_state": ["The learned potential PET-MAD, first guess at the structure, which DFT may not use (62 atoms): 36 s on 4 vCPUs (AMD EPYC).", "r²SCAN+rVV10 single point, 2 runs (62 atoms, 25 k-points, spin-polarised): 20 to 26 s each on 16 vCPUs (AMD EPYC).", "r²SCAN+rVV10 relaxation, 4 runs (62 atoms): from 14 s (25 k-points, 2 steps) to 54 s (25 k-points, 13 steps) on 16 vCPUs (AMD EPYC), summing to 2.1 min.", "r²SCAN+rVV10 single point with band energies, 2 runs (62 atoms, 25 k-points): 27 s (bands at 31 k-points) and 31 s (bands at 53 k-points) on 16 vCPUs (AMD EPYC).", "Together these used 65 vCPU-minutes."]}}